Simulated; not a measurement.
{"formula": "Ti4Nb2Zn3C3", "space_group": "C2/c", "property": "Bader charges", "method": {"name": "r²SCAN, with Bader's analysis of the density", "program": "our DFT code", "known_error": "In our tests on over 100 crystals, our DFT code's and VASP's mean charges of an element differed by 0.01 e in the median, and by about 0.3 e at most, in perchlorates, where our DFT code's match a calculation with all the electrons."}, "notes": ["A Bader charge is not an oxidation state: in a salt it's usually smaller, and in an alloy it also counts how the atoms share the space.", "Our own script averages the atoms' charges, and gives any maximum of the density on a bond between two like atoms of a non-metal or metalloid to those atoms.", "Electrons between the atoms, as in an electride, count as an atom's unless the density has a maximum there."], "structure": {"cell": {"a": 9.203, "b": 5.314, "c": 13.859, "beta": 102.93}, "sites": [["Ti", "8f", 0.1112, 0.0846, 0.0826], ["Ti", "8f", 0.2227, 0.0827, 0.4174], ["Nb", "8f", 0.0512, 0.4168, 0.9049], ["Zn", "4e", 0, 1.0148, 0.25], ["Zn", "8f", 0.2137, 0.3698, 0.249], ["C", "4c", 0.25, 0.25, 0], ["C", "8f", 0.0826, 0.252, 0.5001]], "relaxed_in": "r²SCAN", "starting_structure": "a calculated one from the Open Quantum Materials Database"}, "values": {"mean_charges_e": {"Ti": 1.47, "Nb": 1.26, "Zn": -0.8, "C": -2.0}, "mean_basin_volumes_Å3": {"Ti": 9.6, "Nb": 15.7, "Zn": 19.7, "C": 12.1}}, "ground_state": {"method": "r²SCAN", "program": "our DFT code", "energy_above_hull_meV_per_atom": 65, "magnetic_order": "none"}, "run_times": {"this_property": ["Our DFT code, r²SCAN single point with Bader charges (24 atoms, 300 k-points): 59 s on 16 vCPUs (Intel Xeon)."]}}